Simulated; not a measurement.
{"title": "Diffusion of Ni through Os, by vacancies", "series": ["Guests in Os, on the host's site", "Ni in elemental metals, on the host's site"], "method": "Plane-wave PAW DFT in our DFT code, in a neutral periodic cell of the ideal crystal, of fixed size, at 0 K, with no zero-point energy or spin–orbit coupling. The learned potential PET-OMat-S 1.0 proposed starting structures, and gives none of the values. r²SCAN relaxed them with quicker settings: a 3×3×2 k-mesh, a smearing of 0.2 eV, coarser grids, larger cores for a host's late metals, and plane waves that fade out around 390 eV. r²SCAN's energies are single points at those structures, on a 6×6×5 mesh (interpolated from a coarser one) with that cutoff at 570 eV and a search for lower electronic and magnetic states, and are extrapolated from a smearing of 0.1 eV to none. PBEsol, RPBE and optB86b-vdW gave single points on the coarse mesh, with spin only where r²SCAN has moments and with those structures stretched to each one's own lattice, and take r²SCAN's correction for the mesh.", "search": "The potential found 8 forms and tried 27 paths between them. r²SCAN then made 8 relaxations, screened the saddles that could matter by single points, and made 6 climbing-image elastic bands, from bent starts. No saddle's vibrations were calculated. The search allows one vacancy, within 4.9 Å of the guest, and at most one host atom on a wrong site, so it leaves out clusters of vacancies. This is diffusion through the perfect lattice, while in a real film grain boundaries are often much faster.", "definitions": "The migration barrier is the highest saddle of the lowest path found on which the guest can travel without end, over the defect's lowest form. The pair has to travel as a whole, so the vacancy must also get round the guest, or leave it and come back. A binding energy is positive where the two attract. The activation energies are the highest saddle over the lone guest on its site, with and without the cost of making the vacancy, and hold at low temperature while few guests are paired. But where a vacancy costs less than the binding energy, most guests on these sites are paired in equilibrium, so the one with equilibrium vacancies counts from the pair, and equals the migration barrier. Clusters aren't allowed for. A guest that prefers another sort of site has to pay that difference too. A removed host atom joins the host. A relaxation volume is by how much the defect would swell the crystal at a fixed shape (which the bulk modulus also assumes), and directions are on the conventional cell's three axes.", "known_errors": "Against measurements, the main method's activation energies were 7% off on average (0.23 eV, and at worst 32% too low, for Pt in Pt) for self-diffusion in 9 metals, and 6% off on average (0.22 eV, and at worst 17% too high, for Al in Zr) for 14 solutes in Ni, W, Ti and Zr. Differences between guests in one host were off by 0.28 eV, which is 74% of their mean size, and 10 of the 11 over 0.3 eV had the right sign. That misses our mark for the differences. The barrier wasn't checked apart from the other terms. In tests, a final mesh 1.6 times as dense moved 9 barriers by 0.01 eV on average (0.4% of their size, and 0.03 eV at most), and 21 vacancies' formation energies by 0.03 eV on average (1.4% of their size, and 0.13 eV at most). Cells of twice the size moved 14 barriers by 0.09 eV on average (3.0% of their size, and 0.39 eV at most), and 12 vacancies' formation energies by 0.07 eV on average (2.3% of their size, and 0.29 eV at most). VASP in our DFT code's place moved 7 barriers by 0.01 eV on average (0.3% of their size, and 0.02 eV at most), and 4 vacancies' formation energies by 0.01 eV on average (0.3% of their size, and 0.02 eV at most). The search can miss a lower path or form. Of 53 routes that a test searched again, twice as hard and with other potentials, 4 ended with a saddle or a resting form over 0.1 eV lower, and 2 with one that much higher, by up to 23% of the barrier. Binding energies are less sure in proportion. The denser mesh moved 7 of them by 0.03 eV on average (9% of their size, and 0.06 eV at most), and the larger cells moved 10 by 0.04 eV (10%, and 0.14 eV at most).", "host": {"name": "Os", "structure": "hexagonal close-packed", "space_group": "P6_3/mmc (194)", "r²SCAN lattice constants, Å": [2.738, 2.738, 4.318], "r²SCAN bulk modulus, GPa": 427, "supercell": "96 sites, at least 10.95 Å from their images"}, "values": {"migration barrier, eV": {"r²SCAN": 2.82, "PBEsol": 2.86, "RPBE": 2.65, "optB86b-vdW": 2.71}, "vacancy's formation energy, eV": {"r²SCAN": 3.27, "PBEsol": 3.48, "RPBE": 3.08, "optB86b-vdW": 3.31}, "activation energy with equilibrium vacancies, eV": {"r²SCAN": 5.87, "PBEsol": 6.12, "RPBE": 5.52, "optB86b-vdW": 5.8}, "binding energy of the lowest pair, eV": {"r²SCAN": 0.23, "PBEsol": 0.22, "RPBE": 0.21, "optB86b-vdW": 0.21}, "activation energy at a fixed concentration of vacancies, eV": {"r²SCAN": 2.6, "PBEsol": 2.64, "RPBE": 2.44, "optB86b-vdW": 2.5}, "r²SCAN binding energy of a pair 4.71 Å apart, partly with the quicker settings, eV": 0.03, "the path's highest hop that moves the guest": {"in which": "the guest moves 2.71 Å", "its top over the lowest pair, eV": {"r²SCAN": 1.77, "PBEsol": 1.92, "RPBE": 1.75, "optB86b-vdW": 1.79}}, "directions": "That barrier is for travel within the (0 0 1) plane or any equivalent. A vacancy that goes further than 4.9 Å from the guest wasn't tried, and might open more directions at that barrier.", "migration barrier in all three dimensions (an upper bound), eV": {"r²SCAN": 2.92, "PBEsol": 2.98, "RPBE": 2.79, "optB86b-vdW": 2.81}, "agreement": "r²SCAN, PBEsol, RPBE and optB86b-vdW put the migration barrier from 2.65 to 2.86 eV, a spread of 7% of r²SCAN's value."}, "rates": {"about": "Each is log₁₀ of a rate in s⁻¹, as ν exp(−E/kT) with that functional's energy. ν is 3.2 THz, the frequency in a sine-shaped well of the limiting hop's r²SCAN height, length and mass. That leaves out the entropy and the number of equivalent hops, which can add two or more decades, and an error of 0.1 eV is 0.75 decades at 400 °C.", "one pair's passages over the highest saddle": {"100 °C": {"r²SCAN": -25.6, "PBEsol": -26.1, "RPBE": -23.3, "optB86b-vdW": -24.0}, "400 °C": {"r²SCAN": -8.6, "PBEsol": -8.9, "RPBE": -7.3, "optB86b-vdW": -7.8}, "800 °C": {"r²SCAN": -0.8, "PBEsol": -0.9, "RPBE": 0.1, "optB86b-vdW": -0.2}}, "one guest atom's, with equilibrium vacancies": {"100 °C": {"r²SCAN": -66.8, "PBEsol": -70.1, "RPBE": -62.0, "optB86b-vdW": -65.9}, "400 °C": {"r²SCAN": -31.4, "PBEsol": -33.3, "RPBE": -28.8, "optB86b-vdW": -30.9}, "800 °C": {"r²SCAN": -15.1, "PBEsol": -16.2, "RPBE": -13.4, "optB86b-vdW": -14.7}}}, "the lowest form, in r²SCAN": {"form": "The guest is on a site of Os, 0.02 Å from its centre. Empty site: Os (2.7 Å from the guest).", "guest's nearest atoms' distances, Å": {"Os": [2.66, 2.66, 2.66, 2.66, 2.66, 2.71, 2.71, 2.71, 2.71, 2.72, 2.72]}, "guest's Bader charge, e": 0.13, "guest's Bader volume, Å³": 10.8, "guest's moment, μB": 0.0, "relaxation volume, Å³": -6.6, "atoms around the guest (x y z from it, Å)": "Os -1.32 -0.78 2.17; Os 0.01 1.54 2.17; Os -1.35 -0.78 -2.15; Os 0.00 1.56 -2.15; Os 1.36 -0.78 -2.15; Os 1.39 -2.33 0.02; Os 2.71 -0.04 0.02; Os -1.34 -2.36 0.03; Os 1.37 2.34 0.03; Os -2.72 -0.01 0.01; Os -1.35 2.36 0.01"}, "the highest saddle, in r²SCAN": {"on a hop in which": "an atom of Os moves 2.67 Å", "that atom's nearest atoms' distances, Å": {"Ni": [2.42], "Os": [2.44, 2.49, 2.52, 2.78, 2.78, 2.9, 2.9]}, "guest's nearest atoms' distances, Å": {"Os": [2.42, 2.56, 2.6, 2.6, 2.67, 2.67, 2.71, 2.71, 2.72, 2.75, 2.75]}, "guest's Bader charge, e": 0.09, "guest's Bader volume, Å³": 10.1, "guest's moment, μB": 0.0, "relaxation volume, Å³": -4.4, "atoms around the guest (x y z from it, Å)": "Os 0.00 -1.00 2.20; Os 0.00 1.52 -2.06; Os -1.35 -0.86 -2.05; Os 1.35 -0.86 -2.05; Os -1.37 2.29 0.13; Os 1.37 2.29 0.13; Os -2.70 -0.11 0.13; Os 2.70 -0.11 0.13; Os 0.00 1.49 2.27; Os -1.34 -2.40 0.20; Os 1.34 -2.40 0.20"}, "path": {"about": "Energies here are r²SCAN's with the quicker settings, over form A, which is the lowest with the final ones. These hops can be repeated without end, and each round advances the guest by 1.37 Å along [0 1 0] on average.", "forms": {"A": {"energy, eV": 0.0, "form": "The guest is on a site of Os, 0.02 Å from its centre. Empty site: Os (2.7 Å from the guest)."}}, "hops": [{"from": "A", "to": "A", "in which": "an atom of Os moves 2.67 Å", "top, eV": 2.88}, {"from": "A", "to": "A", "in which": "the guest moves 2.71 Å", "top, eV": 1.8}]}, "run_times": ["r²SCAN relaxation of the perfect supercell, in our DFT code (96 atoms): 90 s on 16 vCPUs (AMD EPYC).", "r²SCAN single points at the full cutoff, on the fine mesh with a search for lower electronic states, and on the coarse mesh, in our DFT code, 10 runs (95 to 96 atoms): 645 to 2,968 s each on 16 vCPUs (AMD EPYC, AMD EPYC 9755, Intel Xeon, Intel Xeon 6975P-C).", "single points in PBEsol, RPBE, optB86b-vdW, in our DFT code, 3 runs (95 to 96 atoms): 238 to 396 s each on 8 vCPUs (AMD EPYC).", "relaxations of a reference crystal or molecule in each functional, in our DFT code, 4 runs (1 to 2 atoms): 11 to 21 s each on 8 vCPUs (AMD EPYC).", "a search for forms and paths with the learned potential PET-OMat-S 1.0, which only proposes structures (95 atoms): 150 s on 8 vCPUs (AMD EPYC).", "a stretch of the search for the lowest path, which is many r²SCAN relaxations and elastic bands, in our DFT code, 4 runs (95 atoms): 1,198 to 4,134 s each on 16 vCPUs (AMD EPYC, Intel Xeon 6975P-C).", "single points in PBEsol, RPBE, optB86b-vdW, in our DFT code (95 atoms): 5,716 s on 16 vCPUs (AMD EPYC 9755).", "a search for single sites' forms with the learned potential PET-OMat-S 1.0, which only proposes structures, 2 runs (95 to 96 atoms): 60 to 122 s each on 4 vCPUs (AMD EPYC).", "r²SCAN relaxations of one site, in our DFT code, 2 runs (95 to 96 atoms): 135 to 268 s each on 8 vCPUs (AMD EPYC)."]}